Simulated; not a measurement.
{"material": "amorphous SiO₂/largely crystalline HfO₂ with an oxide layer of 75% Mo and 25% V", "family": "dipole layers between amorphous silica and largely crystalline hafnia", "design": {"dopant": "V", "codopant": "Mo", "share": 75}, "added_cations_1e14_per_cm2": {"Mo": 5.44, "V": 1.81}, "method": "Learned potentials made this structure. NEP89 quenched the two films, and PET-MAD relaxed them, and then, with every mass set to 25 u, melted the middle of the stack at 5000 K, held it at 3200 K for 4.5 ps, cooled it to 1400 K in 9 ps and then to 100 K, and relaxed it. r²SCAN at 500 eV (PAW, Γ point, dipole correction) then relaxed it for up to 12 steps, towards 0.12 eV/Å. Atoms tagged 0 stayed where the potentials put them, and those tagged 2 moved as one body. The undoped stacks' and crystalline oxides' values were calculated beforehand in the DFT code, with the same PAW files. A threshold shift is the vacuum step of a blank, which is the same stack with a layer of HfO₂, less this stack's.", "check_against_measurements": "This method missed its check: for six elements, differences between mean shifts were 0.32 V off, where 0.25 was allowed and predicting no change gives 0.44. That supports a large change's direction, and not its size. The other quantities are unchecked. No measured shift was compared for Mo. No measured shift was compared for V.", "limits": "There is no silicon channel, gate metal or fixed charge, and the layer was put at the interface by hand. The potentials have no explicit long-range electrostatics. PET-MAD's energies favour large dipoles more than r²SCAN's do, so it probably exaggerates differences between layers. The slab's free faces can set its gap. The melt's height is fixed by an assumed volume for each oxide, which the added thickness mostly repeats.", "note": "This is one small glass. Its step scatters from glass to glass by 0.6 to 1.2 V, depending on the layer, so only the mean of many is a prediction. A state's shares are as the DFT code divides it among the atoms, and another division would give other shares.", "zero_of_the_shifts": "The blank only adds HfO₂ to HfO₂, which should shift nothing, yet its vacuum step lies 0.26 ± 0.05 V from that of the stack with no layer, for an unknown cause. So the zero of these shifts is unsure by about that much, and those from the blank were mostly more negative than the measured ones. This layer's mean shift is negative from the blank and positive from the stack with no layer, so the calculation doesn't show which way it moves a threshold.", "threshold_shift_of_all_cells_V": {"mean": -0.216, "standard_error": 0.086, "cells": 121, "mean_from_the_stack_with_no_layer": 0.033}, "r2SCAN": {"vacuum_step_hafnia_less_silica_eV": -2.49, "slab_gap_eV": 0.659, "highest_filled_state_shares": {"O": 0.96, "Si": 0.04, "Hf": 0.0, "Mo": 0.0, "V": 0.0}, "lowest_empty_state_shares": {"O": 0.32, "Si": 0.0, "Hf": 0.04, "Mo": 0.35, "V": 0.29}, "threshold_shift_V": 0.872, "largest_force_left_eV_per_angstrom": 0.599, "dopants": {"Mo": {"effective_coordination_number": 4.04, "oxygen_bond_angstrom": 1.794, "share_of_its_oxygens_on_Si": 0.08, "share_of_its_oxygens_on_Hf": 0.6}, "V": {"effective_coordination_number": 4.02, "oxygen_bond_angstrom": 1.728, "share_of_its_oxygens_on_Si": 0.0, "share_of_its_oxygens_on_Hf": 0.89}}, "Si_O_Si_bridges": 47, "oxygens_on_one_Si": 3, "O_O_bonds": 0}, "structure_from_the_learned_potentials": {"cell_angstrom": [10.5, 10.5, 31.0], "elements": "O O O O Si O Si O O O O O Si O O Si Si Si O Si Si O O O Si O Si O O Si O O O Si O O O O O Si Si O O Si O O O O O Si Si O O O O O O Si Si O Si O O O Si Si O O Si O O Si O O Hf Hf O O O O O O O O O Hf Hf O Hf O Hf Hf Hf Hf O O Hf O Hf O O O O O O O O Hf Hf O Hf Hf Hf O O O Hf O O O O O O Hf O Hf O O O O O O Hf Hf O O O Hf O O O O Hf Hf O O O Mo Mo Mo O O O O O O O O Mo O O O O O Mo O Mo V O O O O O O V", "tags": "1011000011011110101110010000111011011111000100010111010000001110010100101121121211222112121112222122121112122222112222212112111112122121111222121111111111111111111111111111111", "positions_angstrom": [[2.392, 6.704, 10.556], [8.443, 6.073, 7.934], [8.694, 7.236, 12.347], [5.243, 9.832, 11.973], [9.724, 2.888, 8.416], [2.887, 0.908, 8.12], [4.263, 3.494, 7.088], [10.034, 6.24, 5.924], [0.824, 9.166, 10.223], [1.439, 10.167, 12.613], [4.219, 4.968, 6.421], [10.14, 6.486, 10.346], [3.246, 1.876, 9.571], [4.641, 7.937, 10.248], [2.797, 5.185, 12.551], [7.697, 0.242, 5.945], [0.928, 0.052, 11.075], [8.454, 5.959, 6.301], [7.158, 1.163, 11.352], [3.682, 4.252, 11.445], [7.405, 6.335, 11.86], [3.634, 6.554, 8.283], [2.22, 6.694, 6.118], [9.877, 0.486, 11.375], [1.938, 1.7, 7.034], [7.77, 4.581, 5.711], [6.352, 8.117, 6.205], [4.83, 7.526, 6.06], [7.733, 5.742, 10.357], [5.844, 0.339, 10.818], [8.931, 2.848, 11.963], [3.028, 2.708, 6.332], [8.904, 8.825, 9.142], [9.08, 5.675, 9.382], [8.655, 2.882, 7.228], [9.01, 1.953, 9.521], [6.135, 7.244, 12.177], [3.007, 1.299, 14.041], [1.958, 1.022, 10.397], [8.707, 1.556, 11.047], [7.491, 9.409, 8.588], [9.236, 10.458, 5.502], [0.541, 7.594, 8.019], [2.42, 6.754, 12.174], [6.641, 9.567, 5.473], [3.904, 3.24, 8.68], [10.012, 4.357, 9.05], [6.542, 9.837, 9.778], [6.643, 8.289, 7.788], [3.838, 6.607, 9.832], [8.705, 4.063, 12.939], [3.591, 7.777, 12.667], [7.672, 0.173, 7.579], [0.932, 7.17, 12.64], [0.144, 10.117, 7.786], [0.609, 8.67, 5.618], [5.844, 3.1, 6.917], [0.024, 8.908, 8.867], [0.727, 7.261, 6.419], [7.322, 1.73, 5.393], [10.103, 6.517, 11.978], [2.811, 3.148, 10.737], [4.541, 5.294, 10.544], [1.306, 0.767, 5.861], [0.179, 10.134, 6.156], [4.926, 8.262, 11.817], [0.671, 2.4, 7.834], [9.982, 5.035, 12.658], [3.73, 6.478, 6.685], [7.495, 7.1, 5.659], [4.652, 1.227, 10.225], [7.357, 3.101, 6.299], [5.033, 5.349, 21.964], [5.012, 1.815, 21.952], [7.492, 7.068, 25.179], [9.548, 3.539, 20.873], [6.794, 6.533, 14.969], [8.639, 1.818, 25.607], [8.715, 2.291, 19.353], [8.966, 3.569, 23.794], [2.127, 9.071, 17.861], [10.363, 8.804, 21.939], [3.389, 5.314, 25.604], [0.992, 3.565, 23.601], [0.953, 8.817, 25.559], [0.708, 0.158, 21.395], [10.427, 2.861, 15.598], [8.641, 8.816, 25.607], [5.83, 3.576, 21.463], [6.24, 3.57, 23.594], [2.805, 7.285, 18.103], [2.331, 3.571, 21.795], [3.9, 6.879, 21.32], [7.492, 3.568, 25.18], [3.395, 8.822, 25.603], [6.199, 8.819, 25.548], [4.831, 8.82, 24.074], [4.675, 6.511, 19.358], [10.083, 8.818, 24.085], [3.394, 1.818, 25.603], [7.053, 8.437, 16.987], [3.711, 3.568, 23.786], [2.256, 7.158, 20.053], [1.011, 9.427, 15.282], [0.348, 0.456, 19.486], [3.715, 7.069, 23.794], [4.451, 3.426, 12.671], [4.831, 1.82, 24.073], [7.495, 0.067, 25.18], [0.95, 1.82, 25.562], [10.082, 1.819, 24.086], [2.244, 3.567, 25.184], [3.908, 0.059, 21.445], [1.01, 6.465, 17.584], [8.964, 7.071, 23.789], [6.194, 5.319, 25.551], [2.244, 7.068, 25.184], [6.241, 7.067, 23.592], [0.994, 7.071, 23.6], [10.154, 5.31, 21.866], [3.714, 0.071, 23.787], [2.371, 5.646, 21.955], [2.662, 1.321, 18.35], [2.249, 0.068, 25.185], [1.15, 3.485, 20.213], [0.651, 7.0, 21.393], [7.728, 3.722, 21.402], [10.134, 1.905, 21.936], [4.489, 2.972, 17.917], [0.947, 5.322, 25.552], [1.452, 3.51, 14.331], [8.637, 5.321, 25.603], [4.828, 5.318, 24.076], [2.413, 3.269, 18.646], [6.198, 1.821, 25.547], [9.684, 9.274, 17.647], [2.305, 9.518, 21.119], [7.843, 5.095, 15.88], [2.393, 1.508, 21.717], [8.967, 0.068, 23.794], [0.993, 0.067, 23.604], [6.242, 0.067, 23.594], [0.88, 0.042, 17.672], [10.078, 5.321, 24.079], [9.88, 4.895, 15.917], [1.356, 1.357, 16.055], [7.554, 8.657, 19.492], [4.637, 1.045, 18.039], [5.016, 4.899, 18.413], [8.739, 8.021, 18.476], [4.271, 7.488, 16.674], [6.195, 4.157, 19.475], [5.598, 9.073, 14.676], [8.585, 3.559, 14.492], [3.165, 5.073, 17.934], [6.546, 1.19, 17.942], [4.399, 0.139, 16.654], [10.272, 1.238, 14.121], [3.189, 3.096, 14.017], [9.764, 4.801, 19.132], [0.81, 3.656, 17.382], [9.426, 1.452, 16.869], [9.898, 7.387, 19.683], [7.355, 4.961, 12.762], [1.263, 0.319, 14.331], [7.757, 3.5, 17.114], [5.862, 7.88, 15.831], [8.102, 2.019, 17.851], [4.658, 0.045, 19.538], [4.028, 3.55, 15.395], [8.653, 6.349, 17.379], [5.972, 5.32, 17.034], [4.63, 8.684, 21.916], [3.729, 3.689, 20.311], [10.338, 5.278, 17.652]]}, "structure_after_r2SCAN": {"cell_angstrom": [10.5, 10.5, 31.0], "elements": "O O O O Si O Si O O O O O Si O O Si Si Si O Si Si O O O Si O Si O O Si O O O Si O O O O O Si Si O O Si O O O O O Si Si O O O O O O Si Si O Si O O O Si Si O O Si O O Si O O Hf Hf O O O O O O O O O Hf Hf O Hf O Hf Hf Hf Hf O O Hf O Hf O O O O O O O O Hf Hf O Hf Hf Hf O O O Hf O O O O O O Hf O Hf O O O O O O Hf Hf O O O Hf O O O O Hf Hf O O O Mo Mo Mo O O O O O O O O Mo O O O O O Mo O Mo V O O O O O O V", "tags": "1011000011011110101110010000111011011111000100010111010000001110010100101121121211222112121112222122121112122222112222212112111112122121111222121111111111111111111111111111111", "positions_angstrom": [[2.516, 6.903, 10.516], [8.443, 6.073, 7.934], [8.872, 7.268, 12.328], [5.432, 9.797, 12.033], [9.724, 2.888, 8.416], [2.887, 0.908, 8.12], [4.263, 3.494, 7.088], [10.034, 6.24, 5.924], [0.826, 9.218, 10.224], [1.524, 10.241, 12.592], [4.219, 4.968, 6.421], [10.212, 6.57, 10.236], [3.3, 1.865, 9.58], [4.866, 7.897, 10.262], [2.872, 5.31, 12.472], [7.697, 0.242, 5.945], [0.931, 0.114, 11.05], [8.454, 5.959, 6.301], [7.181, 1.25, 11.39], [3.775, 4.321, 11.505], [7.591, 6.315, 11.955], [3.634, 6.554, 8.283], [2.22, 6.694, 6.118], [9.9, 0.518, 11.429], [1.938, 1.7, 7.034], [7.77, 4.581, 5.711], [6.352, 8.117, 6.205], [4.83, 7.526, 6.06], [7.838, 5.708, 10.44], [5.921, 0.345, 10.853], [9.016, 2.778, 12.253], [3.028, 2.708, 6.332], [8.905, 8.813, 9.135], [9.116, 5.688, 9.367], [8.655, 2.882, 7.228], [9.037, 2.06, 9.63], [6.28, 7.183, 12.294], [3.558, 1.066, 13.769], [1.93, 1.113, 10.373], [8.746, 1.631, 11.154], [7.491, 9.409, 8.588], [9.236, 10.458, 5.502], [0.541, 7.594, 8.019], [2.545, 6.874, 12.127], [6.641, 9.567, 5.473], [3.904, 3.24, 8.68], [10.012, 4.357, 9.05], [6.628, 9.858, 9.823], [6.643, 8.289, 7.788], [3.949, 6.647, 9.81], [9.077, 4.142, 13.036], [3.743, 7.842, 12.67], [7.672, 0.173, 7.579], [1.05, 7.286, 12.576], [0.144, 10.117, 7.786], [0.609, 8.67, 5.618], [5.844, 3.1, 6.917], [0.024, 8.908, 8.867], [0.727, 7.261, 6.419], [7.322, 1.73, 5.393], [10.267, 6.595, 11.858], [3.044, 3.076, 10.885], [4.598, 5.305, 10.513], [1.306, 0.767, 5.861], [0.179, 10.134, 6.156], [5.113, 8.228, 11.833], [0.671, 2.4, 7.834], [10.258, 5.061, 12.428], [3.73, 6.478, 6.685], [7.495, 7.1, 5.659], [4.673, 1.136, 10.233], [7.357, 3.101, 6.299], [6.613, 5.556, 22.106], [6.631, 2.068, 22.081], [9.132, 7.316, 25.32], [11.108, 3.821, 21.069], [8.25, 6.888, 15.216], [10.28, 2.066, 25.748], [10.092, 2.449, 19.729], [10.606, 3.818, 23.935], [3.399, 9.21, 17.779], [11.96, 9.053, 22.08], [5.03, 5.563, 25.745], [2.632, 3.814, 23.742], [2.593, 9.066, 25.7], [2.293, 0.407, 21.531], [11.363, 2.926, 15.845], [10.282, 9.064, 25.748], [7.468, 3.835, 21.592], [7.881, 3.818, 23.735], [4.183, 7.492, 18.128], [3.94, 3.832, 21.876], [5.547, 7.13, 21.434], [9.133, 3.816, 25.321], [5.036, 9.07, 25.744], [7.84, 9.068, 25.689], [6.472, 9.068, 24.214], [6.387, 6.55, 19.574], [11.724, 9.067, 24.226], [5.035, 2.067, 25.744], [8.493, 8.778, 17.256], [5.352, 3.816, 23.927], [3.937, 7.471, 20.124], [1.69, 9.478, 15.283], [1.909, 0.671, 19.628], [5.356, 7.317, 23.935], [4.757, 3.643, 12.74], [6.472, 2.068, 24.214], [9.135, 0.315, 25.321], [2.591, 2.068, 25.702], [11.723, 2.068, 24.227], [3.885, 3.815, 25.325], [5.497, 0.308, 21.623], [2.429, 6.555, 17.651], [10.605, 7.32, 23.93], [7.835, 5.567, 25.692], [3.885, 7.316, 25.325], [7.882, 7.315, 23.733], [2.634, 7.319, 23.741], [11.833, 5.564, 22.017], [5.355, 0.319, 23.928], [4.001, 5.924, 22.03], [4.023, 1.523, 18.25], [3.89, 0.316, 25.326], [2.696, 3.729, 20.336], [2.295, 7.274, 21.534], [9.316, 4.331, 21.519], [11.718, 2.162, 22.09], [5.831, 3.156, 17.976], [2.588, 5.571, 25.693], [2.323, 3.572, 14.503], [10.278, 5.569, 25.744], [6.469, 5.566, 24.216], [3.793, 3.486, 18.671], [7.839, 2.069, 25.688], [11.066, 9.423, 17.958], [3.895, 9.742, 21.34], [9.151, 5.353, 16.063], [3.99, 1.769, 21.826], [10.608, 0.316, 23.935], [2.634, 0.316, 23.745], [7.883, 0.316, 23.735], [2.186, 0.241, 17.747], [11.719, 5.57, 24.22], [11.187, 5.073, 15.999], [2.364, 1.42, 16.014], [9.019, 8.635, 19.827], [5.982, 1.23, 18.12], [6.479, 4.977, 18.637], [10.214, 8.114, 18.765], [5.76, 7.733, 16.881], [7.721, 4.063, 19.525], [7.124, 9.423, 14.87], [9.413, 3.895, 14.635], [4.628, 5.297, 18.118], [7.898, 1.501, 18.144], [5.894, 0.224, 16.787], [10.886, 1.435, 14.455], [3.905, 2.833, 14.144], [11.252, 4.942, 19.255], [2.159, 3.76, 17.454], [10.721, 1.441, 17.308], [11.483, 7.512, 19.888], [7.69, 5.005, 12.954], [1.815, 0.35, 14.284], [9.556, 3.657, 17.287], [7.342, 8.255, 16.056], [9.486, 2.222, 18.213], [6.012, 0.286, 19.641], [4.956, 3.0, 15.462], [10.055, 6.534, 17.618], [7.383, 5.324, 17.173], [6.257, 8.937, 22.048], [5.282, 3.94, 20.366], [11.717, 5.399, 17.716]]}, "run_times": ["melt and quench of 2 cells with the learned potential PET-MAD, 64 runs (175 atoms): 3,344 to 6,126 s each on 4 vCPUs (AMD EPYC, Intel Xeon).", "r²SCAN relaxation, 128 runs (175 atoms): 108 to 1,922 s each on 16 vCPUs (AMD EPYC, Intel Xeon).", "HSE06 single point, 3 runs (175 atoms): 608 to 1,364 s each on 16 vCPUs (AMD EPYC, Intel Xeon)."]}